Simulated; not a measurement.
{"compound": "Al(C4H10NO)(tBu)2", "formula": "C12H28AlNO", "g_per_mol": 229.3, "ligands_with_charges_guessed_from_their_bond_lengths": {"C4H10NO": "CNCCC[O-], bound by 1 N and 1 O in the start", "tBu": "C[C-](C)C, bound by 1 C in the start"}, "crystal": "This packing is hypothetical. The start is the measured structure of Ga(C4H10NO)(tBu)2 (at 153 K, Willner et al., 2008, doi:10.1039/b811792f; COD 7004763), with its Ga replaced by Al. A real crystal of the compound, if there is one, may pack or join in another way, which would probably make it less volatile. As it's used here, it's in Pbcn and is made of molecules, with 8 C12H28AlNO in a primitive cell.", "method": "Plane-wave PAW DFT in VASP 6.6.1, at 520 eV, without spin–orbit coupling. rev-vdW-DF2 relaxed the crystal, with its cell and in its starting symmetry unless a mode at Γ proved clearly unstable, and the free molecule. r²SCAN-D4, r²SCAN+rVV10 and, in all but the dearest crystals, PBE0-D4 are single points on those structures. The compound is taken to stay this crystal and to evaporate whole: melting, other crystal forms, the loss of a ligand and decomposition weren't calculated, so a value doesn't show that it can be sublimed. Each molecule is in a cube that keeps it over 9 Å from its images, with a dipole correction. The crystal's k-mesh is 2×1×1 for its energies, in a primitive cell of 9.9×15.3×18.9 Å, and repeats over at least 10.5 Å for its relaxation. PBE0's exact exchange is cut off at 7 Å in both phases. No larger or smaller molecule was tried in the vapour. Its vibrations weren't calculated, so it has no vapour pressure, and the crystal's stability is untested.", "known_errors": ["In a check against measurements, rev-vdW-DF2 met our marks for enthalpies and temperatures, but missed our mark for changes between like compounds. They're mostly halides, carbonyls, cyclopentadienyls and β-diketonates, with no amide or alkoxide. Some vibrations, single points and gases' shapes were redone after its first scores.", "On 69 measured crystals the enthalpy's mean error was 13% in rev-vdW-DF2, 13% in r²SCAN-D4, 19% in r²SCAN+rVV10 and 11% in PBE0-D4, with biases of +8%, +3%, +17% and +3%. Part of that is the measurements', as two of one compound differ by 13% on average, in the 39 that have several. In rev-vdW-DF2 the change between 92 like pairs was off by 14 kJ/mol (81% of its mean size), with the right sign in 40 of the 53 changes of 10 kJ/mol or more.", "On 29, the kelvins at which a measured pressure is reached were off by 8%, 12%, 8% and 12%, in that order of methods, and the pressures by a mean 1.0, 1.6, 1.0 and 1.7 powers of ten. For the 16 metal-organics, hypothetical packings included, log10 of the calculated pressure over the measured one averaged +1.2, +1.9, +0.1 and +2.4, and 9 M(acac)3's entropies of sublimation were 12 to 20% too high, which r²SCAN+rVV10's high enthalpies offset.", "Hypothetical packings were off by 24% in 25 enthalpies and 15% in 6 temperatures, in rev-vdW-DF2. The worst temperature, ZrBr4's, was off by -44%.", "A second DFT program, our DFT code, repeated 44 early crystals' static energies on the same structures. It differed by a mean 1.5% in r²SCAN+rVV10, but was always lower in rev-vdW-DF2: by 4 to 7% for compounds with carbon, and by up to 18% for halides.", "In small crystals, 680 eV (six tested) or finer grids (five) moved the static energies by 0.6% at most. Another 3 Å on the least vacuum and the mesh's least repeat (eleven) moved them by up to 0.3%, or 2% in SbI3. A larger cell for the vibrations moved six crystals' entropies by up to 1.6%, and their lowest optical modes by up to 7%, but in 39 whose first cell had forces of over 0.04 eV/Å it moved the entropy by up to 6%, and in 17 of those a low mode by 10 to 58%. ", "For a random 30 early molecules of over 35 atoms, a longer search of the gas's shapes, from another seed, gained at most 0.6 kJ/mol (0.3% of the static energy). "], "spin": {"net_unpaired_electrons": "0", "about": "No other spin of the crystal's own molecule was calculated."}, "sublimation": [{"change": "Al(C4H10NO)(tBu)2, crystal → Al(C4H10NO)(tBu)2, gas", "static_energy_kJ_per_mol": {"rev-vdW-DF2": 117.3, "r²SCAN-D4": 106.0, "r²SCAN+rVV10": 119.1, "PBE0-D4": 100.9, "range": "18.2 kJ/mol, 16% of their mean size"}, "enthalpy_at_298_K_kJ_per_mol_guessed_as_2RT_less": {"rev-vdW-DF2": 112.3, "r²SCAN-D4": 101.1, "r²SCAN+rVV10": 114.1, "PBE0-D4": 95.9, "range": "18.2 kJ/mol, 17% of their mean size"}}], "parts_of_the_first_static_energy_kJ_per_mol": {"parting_the_rigid_molecules_in_rev-vdW-DF2": 129.5, "their_relaxing_in_the_gas_in_rev-vdW-DF2": -12.2, "the_D4_term_of_r²SCAN-D4": 57.2, "the_D4_term_of_PBE0-D4": 90.5}, "in_rev-vdW-DF2": {"mean_bonds_Å": {"relaxed_crystal": {"Al–O": 1.789, "Al–C": 2.023, "Al–N": 2.046}, "gas": {"Al–O": 1.755, "Al–C": 2.015, "Al–N": 2.068}}, "crystal": {"density_g_per_cm3": 1.058, "short_contacts_between_molecules_Å": {"O···H": 2.03, "C···H": 2.57, "H···H": 2.02}, "space_group": "Pbcn", "hall_symbol": "-P 2n 2ab", "cell_Å_and_degrees": [9.928, 18.931, 15.328, 90.0, 90.0, 90.0], "fractional_sites": "Al 0.2303 0.3431 0.5163; O 0.3126 0.2590 0.5180; N 0.0473 0.3121 0.5644; C 0.4688 0.4071 0.5824; C 0.2716 0.4886 0.5847; C 0.2969 0.3964 0.6987; C 0.3307 0.4055 0.3527; C 0.0912 0.4305 0.3822; C 0.1604 0.3096 0.3367; C 0.2947 0.2129 0.5903; C 0.1473 0.1966 0.6099; C 0.9581 0.3710 0.5925; C 0.0659 0.2609 0.6379; C 0.3163 0.4119 0.6010; C 0.2013 0.3740 0.3917; H 0.5251 0.4440 0.6254; H 0.4936 0.4215 0.5144; H 0.5089 0.3536 0.5947; H 0.1639 0.4967 0.5995; H 0.2891 0.5055 0.5167; H 0.3292 0.5254 0.6273; H 0.3325 0.3433 0.7176; H 0.1909 0.4015 0.7198; H 0.3553 0.4348 0.7384; H 0.3142 0.4209 0.2835; H 0.4158 0.3682 0.3539; H 0.3633 0.4536 0.3873; H 0.0835 0.4483 0.3132; H 0.1122 0.4778 0.4221; H 0.9905 0.4109 0.4004; H 0.0694 0.2829 0.3618; H 0.2410 0.2693 0.3345; H 0.1379 0.3257 0.2687; H 0.3427 0.2351 0.6497; H 0.3463 0.1622 0.5768; H 0.1003 0.1721 0.5520; H 0.1432 0.1572 0.6629; H 0.8586 0.3504 0.6120; H 0.9449 0.4086 0.5386; H 0.0042 0.3990 0.6477; H 0.1168 0.2890 0.6916; H 0.9650 0.2450 0.6611; H 0.9918 0.2838 0.5185"}, "gas": {"Al(C4H10NO)(tBu)2": {"search": "The learned potential OrbMol-v2 relaxed 24 shaken starts, with any groups turned, and no other isomer tried. DFT relaxed the shape that it has in the crystal's start, and the potential's lowest. The second ended lower, by 0.6 kJ/mol.", "ligand_atoms_at_bonding_distance": "Al has 2 C and 1 N and 1 O", "dipole_D": 5.45, "structure_Å": "Al 0.225 0.004 -0.172; O -0.223 -1.136 -1.429; N -1.692 0.233 0.569; C 2.750 -1.056 0.504; C 1.749 0.144 2.443; C 0.888 -2.101 1.781; C 1.566 1.509 -2.210; C 1.285 2.817 -0.102; C -0.670 2.399 -1.592; C -1.212 -2.130 -1.401; C -2.559 -1.600 -0.899; C -1.790 0.889 1.893; C -2.493 -1.028 0.514; C 1.430 -0.765 1.247; C 0.621 1.786 -1.025; H 3.471 -1.565 1.178; H 3.237 -0.132 0.149; H 2.599 -1.712 -0.371; H 0.864 0.348 3.069; H 2.165 1.115 2.133; H 2.500 -0.337 3.104; H 0.667 -2.815 0.970; H -0.032 -1.973 2.379; H 1.632 -2.586 2.448; H 1.772 2.445 -2.772; H 1.134 0.782 -2.916; H 2.540 1.111 -1.878; H 2.257 2.463 0.278; H 0.661 3.067 0.775; H 1.474 3.767 -0.644; H -1.363 2.737 -0.797; H -1.210 1.695 -2.251; H -0.447 3.300 -2.200; H -0.910 -2.985 -0.755; H -1.349 -2.541 -2.421; H -2.929 -0.824 -1.594; H -3.301 -2.417 -0.906; H -1.365 0.221 2.654; H -2.839 1.107 2.154; H -1.212 1.823 1.884; H -2.018 -1.748 1.202; H -3.508 -0.819 0.901; H -2.097 0.874 -0.128"}}}, "run_times": ["r²SCAN single point on a molecule, to choose its spin, in VASP (43 atoms): 50 s on 16 vCPUs (AMD EPYC).", "rev-vdW-DF2 relaxation of a crystal and its cell in VASP (344 atoms): 2,544 s on 32 vCPUs (AMD EPYC).", "single points on a crystal, up to r²SCAN+rVV10, in VASP (344 atoms): 1,354 s on 32 vCPUs (AMD EPYC).", "single points on a crystal, up to PBE0, in VASP (344 atoms): 4,059 s on 32 vCPUs (AMD EPYC).", "rev-vdW-DF2 single point on a molecule in its crystal's shape, in VASP (43 atoms): 99 s on 16 vCPUs (AMD EPYC).", "a search of a molecule's shapes, with the learned potential OrbMol-v2 (43 atoms): 133 s on 8 vCPUs (AMD EPYC).", "rev-vdW-DF2 relaxation of a molecule in VASP, 2 runs (43 atoms): 327 to 517 s each on 16 vCPUs (AMD EPYC).", "single points on a molecule, up to r²SCAN+rVV10, in VASP (43 atoms): 348 s on 16 vCPUs (AMD EPYC).", "single points on a molecule, up to PBE0, in VASP (43 atoms): 151 s on 16 vCPUs (AMD EPYC)."]}